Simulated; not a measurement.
{"series": "Core levels after adsorption of ClF3 on the hydroxylated (100) faces of Si and Ge", "what_changes": "the share of Ge", "about": "These values are gathered from the members' own records, and the series may have further members that aren't given here. A pair of members is compared in the methods that have both. The methods disagree on it if two put it in opposite orders, each by more than any stated margin, and it's otherwise too close to tell if one is within that margin. Signs are counted likewise. A percentage is null where the mean size is within the margin. Agreement between methods doesn't show that they're right.", "quantities": [{"quantity": "Cl 2p3/2 binding energy from the clean face's vacuum level, in eV", "methods_and_checks": ["Plane-wave PAW DFT in VASP 6.6.1, as the difference of total energies with and without a core hole, corrected on a surface for the hole's periodic images. Each functional takes the same structure, which r²SCAN+rVV10 in our DFT code relaxed, mostly from a learned potential's proposal. Each element's binding energies are tied to one measured line, so the functionals' agreement on their size shows little, and it's their changes between members that test them. The runs have a frozen core, and on our test molecules r²SCAN's 2p shifts of Al, Si, P and S were on average 6 to 7% larger than all-electron PySCF's, by up to 0.6 eV, and some metals' were off by as large a share or more. A small shift whose initial- and final-state parts nearly cancel can be off by a larger one. A member with unlike atoms of an element gives the sort that its note names. Unless the quantity names an element, that atom can be of another element from one member to the next, as the one that binds comes first. Outside metals each face has its own zero, its vacuum level, so a change of binding energy between faces includes that of their potentials, and spectra wouldn't show it as it stands. Members can differ in their site and coverage, and their own records have the known errors."], "members": [{"member": "Si(100)-(2×1), with one OH and one H on each dimer, and every OH on the same side of the row", "note": "2p3/2 of Cl in ClF3 (which has no bond to the surface), bonded to 3 F; its own record has a doubt. Its energy was slow to settle, probably as electrons drifted into a level that the hole pulls down, so every functional's value may include some or all of that transfer.", "r²SCAN": 207.16, "HSE06": 207.94, "PBEsol": 206.9}, {"member": "Si₀.₅Ge₀.₅(100), with OH on each dimer's Si and H on its Ge, on alternate sides of the row", "note": "2p3/2 of Cl in ClF3, bonded to H and 3 F; its own record has a doubt. Its energy was slow to settle, probably as electrons drifted into a level that the hole pulls down, so every functional's value may include some or all of that transfer.", "r²SCAN": 206.32, "HSE06": 206.89, "PBEsol": 206.19}], "agreement": {"margin": 0.1, "all methods": {"on_each_member's_sign": {"agree": 2, "disagree": 0}, "on_each_pair's_order": {"agree": 1, "disagree": 0}}, "HSE06 against r²SCAN": {"on_each_member's_sign": {"agree": 2, "disagree": 0}, "on_each_pair's_order": {"agree": 1, "disagree": 0}, "mean_difference": 0.675, "mean_absolute_difference_as_percent_of_the_mean_size": 0.3, "mean_absolute_difference_in_changes_between_members_as_percent_of_their_mean_size": 25.0}, "PBEsol against r²SCAN": {"on_each_member's_sign": {"agree": 2, "disagree": 0}, "on_each_pair's_order": {"agree": 1, "disagree": 0}, "mean_difference": -0.195, "mean_absolute_difference_as_percent_of_the_mean_size": 0.1, "mean_absolute_difference_in_changes_between_members_as_percent_of_their_mean_size": 15.5}}}, {"quantity": "shift from free ClF3's Cl bonded to 3 F, in eV", "methods_and_checks": ["Plane-wave PAW DFT in VASP 6.6.1, as the difference of total energies with and without a core hole, corrected on a surface for the hole's periodic images. Each functional takes the same structure, which r²SCAN+rVV10 in our DFT code relaxed, mostly from a learned potential's proposal. Each element's binding energies are tied to one measured line, so the functionals' agreement on their size shows little, and it's their changes between members that test them. The runs have a frozen core, and on our test molecules r²SCAN's 2p shifts of Al, Si, P and S were on average 6 to 7% larger than all-electron PySCF's, by up to 0.6 eV, and some metals' were off by as large a share or more. A small shift whose initial- and final-state parts nearly cancel can be off by a larger one. A member with unlike atoms of an element gives the sort that its note names. Unless the quantity names an element, that atom can be of another element from one member to the next, as the one that binds comes first. Outside metals each face has its own zero, its vacuum level, so a change of binding energy between faces includes that of their potentials, and spectra wouldn't show it as it stands. Members can differ in their site and coverage, and their own records have the known errors."], "members": [{"member": "Si(100)-(2×1), with one OH and one H on each dimer, and every OH on the same side of the row", "note": "2p3/2 of Cl in ClF3 (which has no bond to the surface), bonded to 3 F; counted from free ClF3's Cl bonded to 3 F; its own record has a doubt. Its energy was slow to settle, probably as electrons drifted into a level that the hole pulls down, so every functional's value may include some or all of that transfer.", "r²SCAN": -5.62, "HSE06": -5.18, "PBEsol": -5.68}, {"member": "Si₀.₅Ge₀.₅(100), with OH on each dimer's Si and H on its Ge, on alternate sides of the row", "note": "2p3/2 of Cl in ClF3, bonded to H and 3 F; counted from free ClF3's Cl bonded to 3 F; its own record has a doubt. Its energy was slow to settle, probably as electrons drifted into a level that the hole pulls down, so every functional's value may include some or all of that transfer.", "r²SCAN": -6.47, "HSE06": -6.23, "PBEsol": -6.39}], "agreement": {"margin": 0.1, "all methods": {"on_each_member's_sign": {"agree": 2, "disagree": 0}, "on_each_pair's_order": {"agree": 1, "disagree": 0}}, "HSE06 against r²SCAN": {"on_each_member's_sign": {"agree": 2, "disagree": 0}, "on_each_pair's_order": {"agree": 1, "disagree": 0}, "mean_difference": 0.34, "mean_absolute_difference_as_percent_of_the_mean_size": 5.6, "mean_absolute_difference_in_changes_between_members_as_percent_of_their_mean_size": 23.5}, "PBEsol against r²SCAN": {"on_each_member's_sign": {"agree": 2, "disagree": 0}, "on_each_pair's_order": {"agree": 1, "disagree": 0}, "mean_difference": 0.01, "mean_absolute_difference_as_percent_of_the_mean_size": 1.2, "mean_absolute_difference_in_changes_between_members_as_percent_of_their_mean_size": 16.5}}}, {"quantity": "F 1s binding energy from the clean face's vacuum level, in eV", "methods_and_checks": ["Plane-wave PAW DFT in VASP 6.6.1, as the difference of total energies with and without a core hole, corrected on a surface for the hole's periodic images. Each functional takes the same structure, which r²SCAN+rVV10 in our DFT code relaxed, mostly from a learned potential's proposal. Each element's binding energies are tied to one measured line, so the functionals' agreement on their size shows little, and it's their changes between members that test them. The runs have a frozen core, and on our test molecules r²SCAN's 2p shifts of Al, Si, P and S were on average 6 to 7% larger than all-electron PySCF's, by up to 0.6 eV, and some metals' were off by as large a share or more. A small shift whose initial- and final-state parts nearly cancel can be off by a larger one. A member with unlike atoms of an element gives the sort that its note names. Unless the quantity names an element, that atom can be of another element from one member to the next, as the one that binds comes first. Outside metals each face has its own zero, its vacuum level, so a change of binding energy between faces includes that of their potentials, and spectra wouldn't show it as it stands. Members can differ in their site and coverage, and their own records have the known errors."], "members": [{"member": "Si(100)-(2×1), with one OH and one H on each dimer, and every OH on the same side of the row", "note": "1s of F in ClF3 (which has no bond to the surface), bonded to Cl; the mean of 2 at 688.67 and 1 at 689.09 in r²SCAN; its own record has a doubt. At least one line's energy was slow to settle, probably as electrons drifted into a level that the hole pulls down, so every functional's value may include some or all of that transfer.", "r²SCAN": 688.81, "HSE06": 688.94, "PBEsol": 688.81}, {"member": "Si₀.₅Ge₀.₅(100), with OH on each dimer's Si and H on its Ge, on alternate sides of the row", "note": "1s of F in ClF3, bonded to Cl; its own record has a doubt. Its energy was slow to settle, probably as electrons drifted into a level that the hole pulls down, so every functional's value may include some or all of that transfer.", "r²SCAN": 688.24, "HSE06": 688.21, "PBEsol": 688.32}], "agreement": {"margin": 0.1, "all methods": {"on_each_member's_sign": {"agree": 2, "disagree": 0}, "on_each_pair's_order": {"agree": 1, "disagree": 0}}, "HSE06 against r²SCAN": {"on_each_member's_sign": {"agree": 2, "disagree": 0}, "on_each_pair's_order": {"agree": 1, "disagree": 0}, "mean_difference": 0.05, "mean_absolute_difference_as_percent_of_the_mean_size": 0.0, "mean_absolute_difference_in_changes_between_members_as_percent_of_their_mean_size": 28.1}, "PBEsol against r²SCAN": {"on_each_member's_sign": {"agree": 2, "disagree": 0}, "on_each_pair's_order": {"agree": 1, "disagree": 0}, "mean_difference": 0.04, "mean_absolute_difference_as_percent_of_the_mean_size": 0.0, "mean_absolute_difference_in_changes_between_members_as_percent_of_their_mean_size": 14.0}}}, {"quantity": "shift from free ClF3's F bonded to Cl, in eV", "methods_and_checks": ["Plane-wave PAW DFT in VASP 6.6.1, as the difference of total energies with and without a core hole, corrected on a surface for the hole's periodic images. Each functional takes the same structure, which r²SCAN+rVV10 in our DFT code relaxed, mostly from a learned potential's proposal. Each element's binding energies are tied to one measured line, so the functionals' agreement on their size shows little, and it's their changes between members that test them. The runs have a frozen core, and on our test molecules r²SCAN's 2p shifts of Al, Si, P and S were on average 6 to 7% larger than all-electron PySCF's, by up to 0.6 eV, and some metals' were off by as large a share or more. A small shift whose initial- and final-state parts nearly cancel can be off by a larger one. A member with unlike atoms of an element gives the sort that its note names. Unless the quantity names an element, that atom can be of another element from one member to the next, as the one that binds comes first. Outside metals each face has its own zero, its vacuum level, so a change of binding energy between faces includes that of their potentials, and spectra wouldn't show it as it stands. Members can differ in their site and coverage, and their own records have the known errors."], "members": [{"member": "Si(100)-(2×1), with one OH and one H on each dimer, and every OH on the same side of the row", "note": "1s of F in ClF3 (which has no bond to the surface), bonded to Cl; the mean of 2 at -3.68 and 1 at -5.69 in r²SCAN; counted from free ClF3's F bonded to Cl (the mean of 2 such atoms, at 692.35 eV in r²SCAN) and free ClF3's F bonded to Cl (the one at 694.77 eV in r²SCAN, 1.61 Å from its heavy neighbour); its own record has a doubt. At least one line's energy was slow to settle, probably as electrons drifted into a level that the hole pulls down, so every functional's value may include some or all of that transfer.", "r²SCAN": -4.35, "HSE06": -4.17, "PBEsol": -4.36}, {"member": "Si₀.₅Ge₀.₅(100), with OH on each dimer's Si and H on its Ge, on alternate sides of the row", "note": "1s of F in ClF3, bonded to Cl; counted from free ClF3's F bonded to Cl (the mean of 3 such atoms, at 693.16 eV in r²SCAN, which lie from 692.35 to 694.77); its own record has a doubt. Its energy was slow to settle, probably as electrons drifted into a level that the hole pulls down, so every functional's value may include some or all of that transfer.", "r²SCAN": -4.92, "HSE06": -4.9, "PBEsol": -4.85}], "agreement": {"margin": 0.1, "all methods": {"on_each_member's_sign": {"agree": 2, "disagree": 0}, "on_each_pair's_order": {"agree": 1, "disagree": 0}}, "HSE06 against r²SCAN": {"on_each_member's_sign": {"agree": 2, "disagree": 0}, "on_each_pair's_order": {"agree": 1, "disagree": 0}, "mean_difference": 0.1, "mean_absolute_difference_as_percent_of_the_mean_size": 2.2, "mean_absolute_difference_in_changes_between_members_as_percent_of_their_mean_size": 28.1}, "PBEsol against r²SCAN": {"on_each_member's_sign": {"agree": 2, "disagree": 0}, "on_each_pair's_order": {"agree": 1, "disagree": 0}, "mean_difference": 0.03, "mean_absolute_difference_as_percent_of_the_mean_size": 0.9, "mean_absolute_difference_in_changes_between_members_as_percent_of_their_mean_size": 14.0}}}]}